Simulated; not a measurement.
{"formula": "Nb2Ru3Ge2", "space_group": "R3m", "property": "lattice thermal conductivity", "of": {"temperature_K": 300}, "method": {"name": "the phonons' Boltzmann equation with three-phonon, four-phonon and isotope scattering, and wave-like tunnelling between branches, on forces from r²SCAN", "program": "The DFT code, phono3py 4.13 and FourPhonon 1.3, with our own scripts for the force constants", "known_error": "In our test of r²SCAN near 300 K on 44 crystals that are bonded in three dimensions, it lay typically 13% above single crystals' measured values and 50% above polycrystals', and one in ten was off by a factor of 2."}, "notes": ["The conductivity is a mean over directions, for the perfect lattice as it is at 0 K, whether or not that survives to this temperature.", "The force constants were fitted to the forces in 178 randomly displaced supercells, without the long-range forces of Born charges, for which the crystal's gap in r²SCAN is too narrow.", "The strongest bonds set the cubic forces' share, which says little of a loosely held atom.", "The carriers' medians are weighted by the heat that each mode carries, and that of the free path needn't be the product of the other two. These medians follow whichever modes still carry the heat, so more scattering can raise them.", "Branches are counted from the lowest at each wavevector.", "The phonons' mesh has 1,521 wavevectors, and a listed mode's share of the heat is that of all its equivalent wavevectors together. The modes nearest Γ also stand for the longer waves that the mesh misses, so their shares, and those of the lowest frequencies, depend on the mesh.", "Tunnelling between branches is in the conductivity, and is left out of the shares of the heat and of the medians.", "The grains' walls are taken to scatter every phonon. The values by axis within one grain include tunnelling.", "The crystal is taken as perfectly ordered, and any mixing of its elements on one kind of site, as in a solid solution, would usually lower the conductivity, and greatly if their masses differ widely.", "An element's sites are numbered in the order in which the structure lists them.", "Wavevectors q are in the reciprocal axes of the conventional cell.", "The remaining notes are on the crystal's structure and ground state.", "In an intermetallic compound, boride, carbide or silicide of a transition metal, the gap in r²SCAN can be too wide as well as too narrow."], "values": {"conductivity_W_per_m_K": 13, "conductivity_by_axis_W_per_m_K": {"a": 14, "b": 14, "c": 12}, "isotopically_pure_conductivity_W_per_m_K": 14, "conductivity_in_100_nm_grains_W_per_m_K": 8.9, "conductivity_by_axis_within_one_100_nm_grain_W_per_m_K": {"a": 9.5, "b": 9.5, "c": 7.6}, "frequency_below_which_heat_is_carried_in_100_nm_grains_cm-1": {"50%": 114, "90%": 208}, "percent_of_heat_by_the_lowest_three_branches_in_100_nm_grains": 53, "lattice_thermal_diffusivity_mm2_per_s": 5.4, "isochoric_heat_capacity_MJ_per_m3_K": 2.43, "heat_carriers": {"median_free_path_nm": 30, "median_speed_km_per_s": 2.8, "median_lifetime_ps": 11, "percent_of_heat_capacity_that_carries_half_the_heat": 2.6}, "frequency_below_which_heat_is_carried_cm-1": {"50%": 97, "90%": 200}, "percent_of_heat_by_frequency_cm-1": {"0 to 25": 5, "25 to 50": 16, "50 to 75": 16, "75 to 100": 15, "100 to 125": 16, "125 to 150": 8, "150 to 175": 7, "175 to 200": 8, "200 to 225": 6, "over 225": 4}, "percent_of_heat_by_branch": {"1": 19, "2": 20, "3": 25, "4": 5, "5": 7, "6": 2, "7 to 21": 22}, "modes_that_carry_the_most_heat": [{"branch": 3, "at": "q = (1/13, 0, 0)", "equivalent_wavevectors": 6, "frequency_cm-1": 42, "speed_km_per_s": 6.0, "lifetime_ps": 47, "percent_of_heat": 3.8}, {"branch": 3, "at": "q = (1/13, 0, 1/3)", "equivalent_wavevectors": 6, "frequency_cm-1": 51, "speed_km_per_s": 5.7, "lifetime_ps": 38, "percent_of_heat": 2.2}, {"branch": 3, "at": "q = (0, 1/13, 1/3)", "equivalent_wavevectors": 6, "frequency_cm-1": 52, "speed_km_per_s": 5.8, "lifetime_ps": 33, "percent_of_heat": 2.0}, {"branch": 2, "at": "q = (1/13, 0, 0)", "equivalent_wavevectors": 6, "frequency_cm-1": 22, "speed_km_per_s": 3.2, "lifetime_ps": 82, "percent_of_heat": 1.9}, {"branch": 1, "at": "q = (1/13, 0, 0)", "equivalent_wavevectors": 6, "frequency_cm-1": 21, "speed_km_per_s": 3.0, "lifetime_ps": 89, "percent_of_heat": 1.7}, {"branch": 3, "at": "q = (1/13, 1/13, 1/3)", "equivalent_wavevectors": 12, "frequency_cm-1": 77, "speed_km_per_s": 5.7, "lifetime_ps": 16, "percent_of_heat": 1.5}, {"branch": 3, "at": "q = (0, 0, 1/3)", "equivalent_wavevectors": 2, "frequency_cm-1": 31, "speed_km_per_s": 5.8, "lifetime_ps": 78, "percent_of_heat": 1.5}, {"branch": 1, "at": "q = (0, 1/13, 1/3)", "equivalent_wavevectors": 6, "frequency_cm-1": 27, "speed_km_per_s": 3.0, "lifetime_ps": 68, "percent_of_heat": 1.1}], "heat_capacity_weighted_anharmonic_linewidth_percent_of_frequency": 0.45, "cubic_forces_at_classical_thermal_displacements_percent_of_harmonic": 12, "four_phonon_percent_of_heat_carrying_phonons_scattering": 5, "tunnelling_percent_of_conductivity": 1}, "structure": {"cell": {"a": 4.29, "c": 20.887}, "sites": [["Nb", "3a", 0, 0, 0], ["Nb", "3a", 0, 0, 0.4899], ["Ru", "3a", 0, 0, 0.1223], ["Ru", "3a", 0, 0, 0.6185], ["Ru", "3a", 0, 0, 0.8713], ["Ge", "3a", 0, 0, 0.2527], ["Ge", "3a", 0, 0, 0.7411]], "relaxed_in": "r²SCAN", "starting_structure": "a calculated one from the Open Quantum Materials Database"}, "ground_state": {"method": "r²SCAN", "program": "dft", "energy_above_hull_meV_per_atom": 0, "magnetic_order": "none"}, "notes_on_the_results": {"notes": ["The conductivity would be 5% higher without four-phonon scattering, and 1% lower in the relaxation-time approximation.", "Our own correction for the longest sound waves, which phono3py's mesh samples poorly, gives 8% of the conductivity.", "By the fitted force constants, the lowest optical mode at Γ is 128 cm⁻¹, moving the atoms mostly perpendicular to c, with 48% of its kinetic energy on Ru (24% on Ru2 and 21% on Ru1), 36% on Nb (18% on Nb2 and 17% on Nb1) and 16% on Ge (13% on Ge1); and the lowest mode of the waves that double the cell, at q = (0, 0, 3/2), is 62 cm⁻¹, moving the atoms mostly perpendicular to c, with 61% of its kinetic energy on Ru (26% on Ru3 and 17% on Ru2), 23% on Nb (18% on Nb2) and 17% on Ge (15% on Ge1). A mode can be low because its atoms are heavy, so these shares needn't show which atom is held most loosely.", "A separate calculation of its harmonic spectrum, by frozen waves, found no imaginary mode at its own wavevectors."]}, "run_times": {"this_property": ["Drawing of randomly displaced supercells: 2 s on 4 vCPUs (AMD EPYC).", "r²SCAN single point, 182 runs: from 12 s (21 atoms, 54 k-points) to 47 s (21 atoms, 72 k-points) on 16 vCPUs, summing to 67 min.", "phono3py and FourPhonon, phonon Boltzmann transport with three-phonon scattering and randomly sampled four-phonon processes, after a fit of force constants to given forces (7 atoms, 1,521 three-phonon q-points): 9.1 min on 16 vCPUs (AMD EPYC).", "Together these used 20 vCPU-hours."]}}